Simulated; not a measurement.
{"formula": "LaCuOSe", "space_group": "P4/nmm", "property": "relaxed structure and ground state", "method": {"name": "rev-vdW-DF2", "program": "VASP 6.6.1", "in_general": "The crystal is relaxed with density functional theory in VASP, a plane-wave PAW code, using rev-vdW-DF2, a nonlocal van der Waals functional, with spin. DFT starts from a learned potential's guess (PET-MAD or PET-OMat) where that lies near the starting structure, and from the starting structure too where the guess goes far. A few collinear magnetic orders are tried wherever a moment survives, and the relaxation keeps the starting symmetry unless such an order lowers it. All this is at 0 K, for perfectly ordered crystals, without zero-point energy, spin–orbit coupling or a Hubbard U. VASP gives the energies, forces and stresses, and our own optimiser moves the atoms and the cell, with the stress corrected for the finite cutoff."}, "values": {"volume_Å3_per_atom": 17.91, "density_g_per_cm3": 6.89, "formation_energy_eV_per_atom": -2.106, "band_gap_eV": 1.54, "least_direct_gap_eV": 1.54, "magnetic_order": "none"}, "structure": {"origin_choice": 2, "cell": {"a": 4.055, "c": 8.715}, "sites": [["La", "2c", 0.25, 0.25, 0.3584], ["Cu", "2a", 0.75, 0.25, 0], ["O", "2b", 0.75, 0.25, 0.5], ["Se", "2c", 0.25, 0.25, 0.8287]], "relaxed_in": "rev-vdW-DF2", "starting_structure": "a measured one from the Crystallography Open Database", "before_relaxation": {"space_group": "P4/nmm", "origin_choice": 2, "cell": {"a": 4.067, "c": 8.798}, "sites": [["La", "2c", 0.25, 0.25, 0.3602], ["Cu", "2a", 0.75, 0.25, 0], ["O", "2b", 0.75, 0.25, 0.5], ["Se", "2c", 0.25, 0.25, 0.8302]]}}, "measured": ["Measured at an unlisted temperature: a = 4.067 Å and c = 8.798 Å (Ueda and Hosono, Thin Solid Films 411, 115, 2002; COD 1532344). The relaxed volume is 1.5% smaller. In the measured cell, the relaxed fractional coordinates put every atom within 0.02 Å of its measured place."], "notes_on_the_results": {"notes": ["Relaxed LaCuOSe: space group P4/nmm, 8 atoms in the primitive cell, 17.91 Å³ per atom, 6.89 g/cm³", "Neighbours: La has 4 O at 2.37 Å and 4 Se at 3.30 Å [1 more Se at 4.10 Å]. Cu has 4 Se at 2.52 Å and 4 Cu at 2.87 Å [CuSe₄ tetrahedron]. O has 4 La at 2.37 Å. Se has 4 Cu at 2.52 Å and 4 La at 3.30 Å. The shortest La–Cu distance is 3.72 Å and La–La 3.78 Å.", "Formation energy: −2.106 eV per atom, from double hcp La (space group P6_3/mmc), fcc Cu (space group Fm-3m), O₂ molecules and trigonal Se (space group P3_121).", "Magnetism: no moments survive from a start with parallel spins.", "Band gap (rev-vdW-DF2): 1.54 eV, direct, at Γ."]}, "run_times": {"this_calculation": ["VASP, rev-vdW-DF2 single point, 2 runs (8 atoms): 33 s (128 k-points) and 48 s (32 k-points, spin-polarised, light settings) on 16 vCPUs (AMD EPYC).", "The learned potential PET-OMat, finite-difference Hessian to precondition DFT's relaxation (8 atoms): 7 s on 4 vCPUs (Intel Xeon).", "VASP, rev-vdW-DF2 relaxation (8 atoms, 32 k-points, 3 steps): 90 s on 16 vCPUs (AMD EPYC).", "VASP, rev-vdW-DF2 single point with band energies (8 atoms, 64 k-points, bands at 66 k-points): 60 s on 16 vCPUs (AMD EPYC).", "Together these used 62 vCPU-minutes."]}}